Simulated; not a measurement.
{"material": "amorphous As₂₃Si₁₆Sb₁₂Te₄₄.₁Se₄.₉", "family": "chalcogenide glasses", "design": {"Ge": 0, "As": 23, "Sb": 12, "Si": 16, "Ga": 0, "chalcogens": {"Te": 90, "Se": 10}}, "nominal_atomic_percent": {"As": 23, "Si": 16, "Sb": 12, "Te": 44.1, "Se": 4.9}, "method": "One small cell of this glass, which a learned potential quenched from the melt. r²SCAN-D3 in the DFT code relaxed the atoms without spin, in a cell whose volume the potential had set, and HSE06 was run on the result. A gap lies between a cell's highest filled and lowest empty levels at Γ. The gap without tail states leaves about four orbitals per hundred atoms out of each band. The formation energy is from the elements' crystals, with no correction. The quench is many orders of magnitude faster than any real melt's, and the glass has no hydrogen or pores, so a deposited film may be denser or lighter. This composition may crystallise or unmix when it is really melted. In tests r²SCAN-D3 lowered the potential's resting cells by 20 to 75 meV/atom, so the potential's structures are approximate. No glass with Sb and without Ge was compared with measurements. In such selenides this potential has given Sb four Se at 2.72 Å, where measured Ge–Ga–Sb–Se glasses have three at 2.58 Å, so this network may be its artefact.", "check_against_measurements": "None of these values has been checked against measurements.", "atoms_in_the_cell": {"As": 18, "Sb": 10, "Se": 4, "Si": 13, "Te": 35}, "shows_crystalline_order": false, "formation_energy_ev_per_atom": -0.011, "r2scan_gap_ev": 0.835, "r2scan_gap_without_tail_states_ev": 1.296, "hse06_gap_ev": 1.155, "hse06_gap_without_tail_states_ev": 1.676, "relaxation": {"converged": true, "steps": 12, "energy_change_ev": -2.219, "largest_force_left_ev_per_angstrom": 0.033}, "structure_from_the_learned_potential": {"cubic_cell_side_angstrom": 13.809, "positions_angstrom": {"As": [[0.836, 9.895, 12.943], [4.268, 2.541, 8.186], [0.907, 4.431, 10.112], [9.087, 11.599, 6.478], [1.958, 0.584, 3.516], [9.628, 5.99, 0.509], [10.337, 2.253, 13.656], [10.299, 12.665, 8.362], [0.832, 7.947, 11.418], [4.668, 5.67, 6.615], [4.449, 11.332, 12.206], [2.036, 11.628, 11.646], [7.47, 7.14, 0.19], [1.735, 0.637, 5.996], [10.277, 6.122, 11.923], [2.72, 0.917, 9.207], [12.523, 1.768, 8.039], [13.33, 1.725, 5.701]], "Sb": [[4.866, 10.614, 1.914], [1.113, 4.184, 13.388], [6.72, 4.018, 12.256], [1.289, 0.029, 13.327], [4.981, 10.237, 9.798], [12.235, 11.089, 12.372], [12.431, 8.072, 9.818], [8.242, 9.691, 13.216], [3.593, 4.502, 10.16], [6.467, 0.204, 11.676]], "Se": [[8.826, 6.712, 3.733], [6.65, 8.918, 6.135], [7.615, 3.16, 2.254], [0.148, 7.43, 7.816]], "Si": [[3.026, 2.642, 6.189], [8.712, 11.893, 9.957], [8.616, 3.829, 0.286], [0.645, 2.151, 9.467], [9.443, 2.011, 3.07], [8.074, 7.156, 5.846], [4.327, 0.41, 3.697], [4.86, 7.7, 5.376], [7.224, 7.755, 2.466], [0.145, 5.173, 8.012], [3.708, 10.972, 4.247], [10.01, 13.288, 5.017], [10.865, 9.941, 6.479]], "Te": [[4.855, 2.769, 4.402], [9.373, 1.868, 5.599], [9.179, 12.88, 12.209], [3.554, 1.514, 11.644], [5.031, 12.652, 5.575], [12.355, 7.096, 3.631], [12.492, 13.039, 5.104], [4.806, 7.088, 2.902], [12.729, 12.739, 0.762], [10.902, 9.268, 0.219], [13.279, 0.844, 11.356], [11.225, 3.664, 11.614], [5.211, 13.428, 1.477], [1.436, 4.272, 2.419], [2.279, 10.741, 9.131], [7.611, 2.325, 10.23], [4.599, 8.722, 12.347], [7.209, 5.053, 6.905], [12.155, 9.822, 4.325], [9.288, 13.323, 2.593], [13.373, 6.565, 13.253], [11.623, 4.229, 7.863], [3.49, 5.58, 12.963], [10.135, 7.617, 7.199], [8.553, 9.386, 10.322], [12.287, 10.758, 8.504], [6.434, 12.803, 9.057], [1.43, 4.616, 5.899], [7.576, 10.262, 2.62], [7.925, 6.024, 10.691], [2.854, 9.159, 5.777], [4.091, 6.938, 8.83], [11.57, 2.972, 2.083], [1.56, 11.834, 3.198], [1.167, 7.002, 2.807]]}}, "structure_relaxed_by_dft": {"cubic_cell_side_angstrom": 13.809, "positions_angstrom": {"As": [[0.87, 9.92, 13.501], [4.171, 2.571, 7.723], [1.246, 4.118, 10.137], [9.098, 11.493, 6.355], [1.811, 0.523, 3.325], [9.618, 5.877, 0.334], [10.334, 2.137, 0.033], [10.23, 12.439, 8.361], [1.09, 8.514, 11.509], [4.74, 5.734, 6.561], [4.744, 11.035, 12.708], [2.274, 11.669, 12.464], [7.458, 7.094, 0.066], [1.5, 0.95, 5.727], [10.11, 5.797, 11.759], [2.775, 0.741, 8.626], [12.545, 1.858, 7.972], [13.071, 1.988, 5.551]], "Sb": [[4.791, 10.697, 2.204], [1.081, 4.327, 13.236], [6.676, 3.559, 12.249], [1.262, 0.327, 13.252], [4.845, 9.891, 10.282], [12.392, 11.153, 12.601], [12.436, 8.236, 10.338], [8.204, 9.695, 13.174], [3.933, 4.106, 10.017], [6.438, 13.728, 11.427]], "Se": [[9.013, 6.797, 3.545], [6.921, 8.909, 6.091], [7.492, 3.18, 2.231], [0.262, 7.499, 8.395]], "Si": [[2.761, 2.974, 5.892], [8.723, 11.503, 9.94], [8.594, 3.726, 0.255], [0.788, 1.936, 9.295], [9.232, 2.003, 3.179], [8.327, 7.146, 5.721], [4.155, 0.683, 3.57], [5.019, 7.825, 5.469], [7.322, 7.771, 2.341], [0.297, 5.219, 8.256], [3.861, 11.258, 4.57], [9.937, 13.301, 4.99], [10.937, 9.931, 6.24]], "Te": [[4.333, 3.182, 3.867], [9.06, 1.778, 5.703], [9.341, 12.69, 12.051], [3.65, 1.035, 11.128], [4.954, 13.256, 5.63], [12.429, 7.355, 3.375], [12.428, 13.255, 5.178], [4.891, 7.206, 3.007], [12.817, 13.047, 0.836], [10.91, 9.228, 0.165], [13.378, 0.534, 11.036], [11.289, 3.423, 11.786], [5.151, 13.497, 1.512], [0.884, 4.789, 2.371], [2.172, 11.1, 9.936], [7.75, 2.021, 10.17], [4.229, 8.423, 12.732], [7.266, 5.018, 6.516], [11.724, 9.988, 3.853], [9.145, 13.345, 2.576], [13.404, 6.726, 12.847], [11.746, 4.319, 8.288], [3.678, 5.188, 13.144], [10.411, 7.594, 7.039], [8.263, 9.054, 10.321], [12.319, 10.781, 8.274], [6.516, 12.433, 8.93], [1.181, 4.973, 5.848], [7.597, 10.262, 2.612], [7.746, 5.587, 10.649], [3.208, 9.42, 6.188], [4.214, 6.734, 8.891], [11.38, 3.015, 2.347], [1.631, 11.735, 3.436], [1.345, 7.455, 2.66]]}}, "run_times": ["a learned potential's quench at 0.5 K/ps in LAMMPS, 4 melts to a run, 4 runs (399 to 401 atoms): 4,347 to 6,270 s each on 4 vCPUs (AMD EPYC, Intel Xeon).", "a learned potential's quench of 6 small cells in LAMMPS (80 atoms): 188 s on 4 vCPUs (AMD EPYC).", "r²SCAN-D3 relaxation, 6 runs (79 to 81 atoms): 113 to 401 s each on 16 vCPUs (AMD EPYC, Intel Xeon).", "r²SCAN-D3 single point, 6 runs (79 to 81 atoms): 9 to 27 s each on 16 vCPUs (AMD EPYC, Intel Xeon).", "HSE06 single point, 6 runs (79 to 81 atoms): 27 to 50 s each on 16 vCPUs (AMD EPYC, Intel Xeon)."]}